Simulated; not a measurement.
{"formula": "Sc4MgZn", "space_group": "P4/mmm", "property": "magnetic moments under pressure", "method": {"name": "r²SCAN, from cells of slightly less and more volume with the shape and atoms relaxed, at 0 K", "program": "dft", "known_error": "In our tests of r²SCAN on three strongly magnetic metals, the net moment's fall with pressure was within 12% of the measured one in two of them, but three times too small in YFe₂, and in 29 crystals whose d ln m/d ln V was 1 or more, another meta-GGA found no magnetic order in half, and typically differed by a factor of two in the rest."}, "notes": ["The remaining notes are on the crystal's structure and ground state.", "r²SCAN can give a metal moments that are too large, or that the real one lacks, and can choose the wrong order."], "caution": "The crystal's structure or ground state is in some doubt; see the notes after the results.", "values": {"log_moment_slope_with_log_volume": 0.16, "hydrostatic_bulk_modulus_GPa": 58.2}, "structure": {"cell": {"a": 3.308, "c": 12.307}, "sites": [["Sc", "2g", 0, 0, 0.3614], ["Sc", "2h", 0.5, 0.5, 0.1794], ["Mg", "1a", 0, 0, 0], ["Zn", "1d", 0.5, 0.5, 0.5]], "relaxed_in": "r²SCAN", "starting_structure": "a calculated one from the Alexandria database"}, "ground_state": {"method": "r²SCAN", "program": "dft", "energy_above_hull_meV_per_atom": 26, "magnetic_order": "antiferromagnetic", "kind_of_order_is_decided_in_this_method": false}, "notes_on_the_results": {"notes": ["With 2% less and more volume (steps of 0.02 in ln V), and the shape and atoms relaxed, in the same magnetic order, the pressure changes by +1.21 and −1.12 GPa, which is a bulk modulus of 58.2 GPa. Each 1% of volume changes a by 0.29% and c by 0.41%.", "The integral of the spin density's size, which is 0.40 μB per atom, changes by −0.28% when squeezed and by +0.35% when stretched, so d ln m/d ln V is 0.16.", "The remaining notes are on the crystal's structure and ground state.", "The magnetic order is undecided, since the lowest states are too close to rank with confidence."]}, "run_times": {"this_property": ["r²SCAN relaxation in a fixed cell, 5 runs (12 atoms, 324 k-points, spin-polarised): from 16 s (1 step) to 26 s (3 steps) on 16 vCPUs (AMD EPYC), summing to 1.9 min."]}}